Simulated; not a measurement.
{"formula": "Na5TeO6", "space_group": "C2/m", "property": "electric field gradients and quadrupole couplings", "method": {"name": "r²SCAN", "program": "dft", "known_error": "In our tests on 74 crystals, none a known magnet or with a U, 83 quadrupole couplings lay typically 10% from the measured ones, but small ones can be far off, and in four salts with nearly degenerate d orbitals Fe's Mössbauer splittings were mostly 1.6 to 3 times too large."}, "notes": ["The gradients are for atoms at rest. Vzz is the tensor's principal value of largest size. A coupling is the size of eQVzz/h, for the isotope's tabulated quadrupole moment Q (Stone, IAEA, INDC(NDS)-0833, 2021). A site's number counts its element's sites in the structure's order.", "Spin–orbit coupling is left out, which can move the gradients at and beside Te. In our tests it moved some heavy elements' by next to nothing, and Bi's in Bi₂Se₃ by over half.", "The gradients are those of the magnetic state, whose order, uneven filling of the orbitals or slight distortion can give a site a gradient or an asymmetry that the structure's symmetry forbids. Where it makes a site's atoms differ, the largest is given. An NQR line leaves out the hyperfine field of that order, which would split it.", "The remaining notes are on the crystal's structure and ground state.", "Without a U, r²SCAN can turn an insulating oxide or halide with moments into a metal.", "r²SCAN can give a metal moments that are too large, or that the real one lacks, and can choose the wrong order."], "caution": "Some of these results are doubtful; see the notes after them.", "structure": {"cell": {"a": 5.742, "b": 9.836, "c": 5.643, "beta": 111.37}, "sites": [["Na", "2a", 0, 0, 0], ["Na", "4g", 0, 0.323, 0], ["Na", "4h", 0, 0.1687, 0.5], ["Te", "2d", 0, 0.5, 0.5], ["O", "4i", 0.2946, 0, 0.7063], ["O", "8j", 0.211, 0.3604, 0.7179]], "relaxed_in": "r²SCAN", "starting_structure": "a calculated one from the Alexandria database"}, "values": {"sites": {"Na1": {"Vzz_1e21_V_per_m2": 2.65, "asymmetry": 0.9, "Vzz_axis": "at 89° to its shortest bond (to O)", "isotope": "23Na", "quadrupole_coupling_size_MHz": 6.66, "highest_NQR_line_MHz": 3.75}, "Na2": {"Vzz_1e21_V_per_m2": -1.23, "asymmetry": 0.38, "Vzz_axis": "at 20° to its shortest bond (to O)", "isotope": "23Na", "quadrupole_coupling_size_MHz": 3.1, "highest_NQR_line_MHz": 1.59}, "Na3": {"Vzz_1e21_V_per_m2": 1.29, "asymmetry": 0.32, "Vzz_axis": "at 65° to its shortest bond (to O)", "isotope": "23Na", "quadrupole_coupling_size_MHz": 3.24, "highest_NQR_line_MHz": 1.65}, "Te": {"Vzz_1e21_V_per_m2": 0.78, "asymmetry": 0.7}, "O1": {"Vzz_1e21_V_per_m2": -9.3, "asymmetry": 0.59, "isotope": "17O", "quadrupole_coupling_size_MHz": 5.76, "highest_NQR_line_MHz": 1.63}, "O2": {"Vzz_1e21_V_per_m2": 10.0, "asymmetry": 0.61, "isotope": "17O", "quadrupole_coupling_size_MHz": 6.2, "highest_NQR_line_MHz": 1.75}}}, "ground_state": {"method": "r²SCAN", "program": "dft", "energy_above_hull_meV_per_atom": 36, "magnetic_order": "ferromagnetic", "kind_of_order_is_decided_in_this_method": false}, "notes_on_the_results": {"notes": ["At Te, O1 and O2, a coarser mesh of k-points may change the gradient by up to a quarter, or by 0.04 × 10²¹ V/m² where it is small.", "Where the asymmetry is near 1, Vzz's sign and axis say little.", "The remaining notes are on the crystal's structure and ground state.", "The magnetic order is undecided, since the lowest states are too close to rank with confidence.", "The ground state's Fermi level lies about 0.2 eV below a gap of about 3.2 eV, with 1 hole between them for every 12 atoms."]}, "run_times": {"this_property": ["r²SCAN single point with electric field gradients, 2 runs (12 atoms, spin-polarised): 46 s (600 k-points) and 1.8 min (11×11×11 k-mesh) on 16 vCPUs (Intel Xeon)."]}}